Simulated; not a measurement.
{"formula": "CsKAs2P", "space_group": "Fmmm", "property": "refractive index and optical absorption", "method": {"name": "r²SCAN+rVV10 by independent particles, moved to HSE06's gap, without excitons, local fields, phonons or spin–orbit coupling", "program": "dft", "known_error": "In our tests on 54 crystals with direct gaps over 1.2 eV, it missed the refractive index measured below the gap by 3% on average, while Abbe numbers were about a quarter too high, and absorption near the edge was often only half the measured."}, "notes": ["Local fields, which are strong in a molecule or a molecular ion, would lower the index most along its bonds, and can halve the birefringence.", "Coordinates of k are in the reciprocal axes of the conventional cell."], "caution": "The crystal's structure or ground state is in some doubt; see the notes after the results.", "structure": {"cell": {"a": 8.434, "b": 9.911, "c": 16.138}, "sites": [["Cs", "8f", 0.25, 0.25, 0.25], ["K", "8h", 0, 0.2462, 0], ["As", "16n", 0.237, 0, 0.4258], ["P", "8i", 0, 0, 0.3586]], "relaxed_in": "r²SCAN+rVV10", "starting_structure": "a calculated one from the Open Quantum Materials Database"}, "values": {"refractive_index_at_long_wavelengths": 2.69, "electronic_permittivity": 7.4, "refractive_index_at_589_nm": 1.79, "refractive_index_at_589_nm_by_polarisation": {"along a": 2.37, "along b": 2.08, "along c": 0.93}, "birefringence_at_long_wavelengths": 0.894, "birefringence_at_589_nm": 1.444, "abbe_number": null, "onset_of_direct_absorption_at_1_per_μm_eV": 1.11, "onset_above_band_gap_eV": 0.17, "onset_of_direct_absorption_at_10_per_μm_eV": 1.57, "direct_absorption_at_589_nm_per_μm": 33, "efficiency_of_an_ideal_solar_cell_0.5_μm_thick_by_direct_absorption_percent": 25.7}, "ground_state": {"method": "r²SCAN+rVV10", "program": "dft", "energy_above_hull_meV_per_atom": 19, "magnetic_order": "none"}, "notes_on_the_results": {"notes": ["Every transition is moved up by 0.25 eV, which makes the least direct gap 1.02 eV, as in HSE06. The band gap in HSE06 is 0.94 eV, and without phonons nothing is absorbed between the two.", "The transition across r²SCAN+rVV10's least direct gap, at a point near k = (0.09, 1, 0), is weak: its Kane energy 2|p|²/m is 0.04 eV, as a mean over polarisations (0.00 along a, 0.12 along b and 0.00 along c). The first transition at that point whose mean Kane energy is 1 eV or more lies 2.24 eV higher.", "Some polarisation reaches 1 per μm at 1.09 eV, and at 1.51 eV all of them do, a spread of 0.43 eV. By axis, it is first reached at 1.09 eV along a, 1.43 eV along b and 1.51 eV along c.", "Up to 8 eV, the mean ε₂, smoothed by 0.1 eV, has peaks of 10 at 1.9 eV, 6.1 at 4.0 eV and 7.6 at 5.5 eV.", "Light of 589 nm lies above the direct gap, so the index there is the real part of a complex one, which we haven't tested and which can change fast with the wavelength. The mean index doesn't rise from 656 nm to 486, where it is 2.90 and 1.87, so it has no Abbe number.", "The mean indices, the absorption, its onsets and the efficiency are from n and k averaged over the three principal polarisations, whose permittivities are the eigenvalues of the complex tensor. The electronic permittivity is the mean of those eigenvalues in the static limit, and so needn't be the mean index squared. At 589 nm the three polarisations have indices of 0.93, 2.08 and 2.37, and coefficients 4πk/λ of 60, 7.7 and 32 per μm. Where the polarisations differ much, a real film or powder can be far from their mean, depending on its grains' size and orientation. For the first polarisation, ε₁ is negative, and a flat face would reflect 68% of the light, so the coefficient says how fast light dies away inside the crystal, and not how much of a beam is absorbed. Strong transitions at lower photon energies push at least one polarisation's ε₁ near or below zero there. Local fields and those transitions' lifetimes would move and weaken that resonance, so the values at this wavelength are only rough.", "Sunlight (AM1.5G) offers 51.5 mA/cm² above the band gap of 0.94 eV, of which a film 500 nm thick on a mirror, with no reflection at its front, absorbs 43.3 by direct transitions. With only the radiative loss of a perfect absorber with that gap, a film's efficiency would be 25.7%.", "The onsets share the error of HSE06's gap. In our tests on 27 semiconductors to which it gave under 1 eV, HSE06 missed the measured gap by 0.2 eV on average.", "The remaining notes are on the crystal's structure and ground state.", "At its size, the gap in r²SCAN+rVV10 is typically 20 to 40% too narrow, by our tests, and can be under half the real one."]}, "run_times": {"this_property": ["HSE06 single point with band energies (10 atoms, 63 k-points, bands at 9 k-points): 40 s on 16 vCPUs (Intel Xeon).", "r²SCAN+rVV10 single point with independent-particle optics (10 atoms, 135 k-points, 112 bands, k·p interpolation between the k-points): 95 s on 4 vCPUs (Intel Xeon).", "r²SCAN+rVV10 single point with independent-particle optics (10 atoms, 135 k-points, 1 k-point for the optics, 17 empty bands): 42 s on 4 vCPUs (Intel Xeon).", "Together these used 20 vCPU-minutes."]}}